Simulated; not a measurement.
{"formula": "TmCd", "space_group": "Pm-3m", "property": "relaxed structure and ground state", "method": {"name": "LDA", "program": "our DFT code", "in_general": "The crystal is relaxed with density functional theory in our DFT code, a plane-wave PAW code, using LDA, the local density approximation, with spin. DFT starts from a learned potential's guess (PET-MAD or PET-OMat) where that lies near the starting structure, and from the starting structure too where the guess goes far. A few collinear magnetic orders are tried wherever a moment survives, and the relaxation keeps the starting symmetry unless such an order lowers it. All this is at 0 K, for perfectly ordered crystals, without zero-point energy, spin–orbit coupling, a Hubbard U or long-range dispersion forces.", "caveats": ["Holding 4f in the core can leave false steps in formation energy against La and Lu, which keep it in the valence. We haven't measured them in LDA. A frozen 4f shell overstates the lanthanides' contraction. In our r²SCAN tests against measured cells, insulators' volumes were typically 2% too large with Pr or Nd and 1 to 2% too small with Dy to Tm, against 0.5% too large with Y, La or Lu.", "Its PAW files were made for PBE, and in tests two programs' LDA formation energies typically differed by 0.01 eV per atom, and by 0.02 in oxides.", "Our PAW files hold the 4f electrons of Tm in the core, as those of a trivalent ion, so its 4f moments and levels are left out unless a method treats that shell by name."]}, "notes": ["Tm is calculated as trivalent, with its 4f electrons held in the core, so their moment and levels are left out. Its PAW file is pslibrary's, regenerated by Quantum ESPRESSO 7.5's atomic code with an added f projector that was set by agreement with VASP.", "Holding 4f in the core can leave false steps in formation energy against La and Lu, which keep it in the valence. We haven't measured them in LDA. A frozen 4f shell overstates the lanthanides' contraction. In our r²SCAN tests against measured cells, insulators' volumes were typically 2% too large with Pr or Nd and 1 to 2% too small with Dy to Tm, against 0.5% too large with Y, La or Lu."], "structure": {"cell": {"a": 3.58}, "sites": [["Tm", "1a", 0, 0, 0], ["Cd", "1b", 0.5, 0.5, 0.5]], "relaxed_in": "LDA", "starting_structure": "a measured one from the Crystallography Open Database", "before_relaxation": {"space_group": "Pm-3m", "cell": {"a": 3.645}, "sites": [["Tm", "1a", 0, 0, 0], ["Cd", "1b", 0.5, 0.5, 0.5]]}}, "values": {"volume_Å3_per_atom": 22.94, "density_g_per_cm3": 10.18, "formation_energy_eV_per_atom": -0.353, "band_gap_eV": 0.0, "magnetic_order_without_4f_moments": "none"}, "measured": ["Measured at an unlisted temperature: a = 3.645 Å (Dopovidi Akademii Nauk Ukrains'koi RSR, page 1025, 1966; COD 1524774). The relaxed volume is 5.2% smaller."], "notes_on_the_results": {"notes": ["Relaxed TmCd: space group Pm-3m, 2 atoms in the primitive cell, 22.94 Å³ per atom, 10.18 g/cm³", "Neighbours: Tm has 8 Cd at 3.10 Å and 6 Tm at 3.58 Å. Cd has 8 Tm at 3.10 Å and 6 Cd at 3.58 Å.", "Formation energy: −0.353 eV per atom, from hcp Tm (space group P6_3/mmc) and hcp Cd (space group P6_3/mmc).", "Magnetism: no moments. No lower state came from starting with parallel or opposed spins. Tm's 4f moment is left out, since its 4f electrons are held in the core.", "Band gap (LDA): none, so it is a metal. The density of states at the Fermi level, averaged over about 0.1 eV, is 1.00 per eV per atom."]}, "run_times": {"this_calculation": ["The learned potential PET-OMat, first guess at the structure, which DFT may not use (2 atoms): 10 s on 4 vCPUs (Intel Xeon).", "Our DFT code, LDA single point, 13 runs: from 1 s (2 atoms, 1,372 k-points, light settings) to 12 s (4 atoms, 864 k-points, spin-polarised, light settings) on 4 vCPUs, summing to 48 s.", "Our DFT code, LDA relaxation, 2 runs (2 atoms): 5 s (4,394 k-points, 4 steps) and 12 s (2,048 k-points, 7 steps) on 4 vCPUs.", "Our DFT code, LDA single point with band energies (2 atoms, 11×11×11 k-mesh, bands at 176 k-points): 3 s on 4 vCPUs (Intel Xeon).", "Together these used 5.2 vCPU-minutes."]}}